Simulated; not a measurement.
{"formula": "ZrNiPd", "space_group": "C2/m", "property": "Bader charges", "method": {"name": "r²SCAN, with Bader's analysis of the density", "program": "our DFT code", "known_error": "In our tests on over 100 crystals, our DFT code's and VASP's mean charges of an element differed by 0.01 e in the median, and by about 0.3 e at most, in perchlorates, where our DFT code's match a calculation with all the electrons."}, "notes": ["A Bader charge is not an oxidation state: in a salt it's usually smaller, and in an alloy it also counts how the atoms share the space.", "Our own script averages the atoms' charges, and gives any maximum of the density on a bond between two like atoms of a non-metal or metalloid to those atoms.", "Electrons between the atoms, as in an electride, count as an atom's unless the density has a maximum there."], "structure": {"cell": {"a": 9.066, "b": 3.332, "c": 6.75, "beta": 112.06}, "sites": [["Zr", "4i", 0.0025, 0, 0.2391], ["Ni", "4i", 0.3417, 0, 0.9463], ["Pd", "4i", 0.3278, 0, 0.3896]], "relaxed_in": "r²SCAN", "starting_structure": "a calculated one from the Alexandria database"}, "values": {"mean_charges_e": {"Zr": 1.6, "Ni": -0.7, "Pd": -0.91}, "mean_basin_volumes_Å3": {"Zr": 13.1, "Ni": 14.8, "Pd": 19.3}}, "ground_state": {"method": "r²SCAN", "program": "our DFT code", "energy_above_hull_meV_per_atom": 77, "magnetic_order": "none"}, "run_times": {"this_property": ["Our DFT code, r²SCAN single point with Bader charges (6 atoms, 972 k-points): 31 s on 4 vCPUs (AMD EPYC)."]}}